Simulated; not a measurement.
{"material": "amorphous SiO₂/largely crystalline HfO₂ with an oxide layer of 50% Ag and 50% V", "family": "dipole layers between amorphous silica and largely crystalline hafnia", "design": {"dopant": "Ag", "codopant": "V", "share": 50}, "added_cations_1e14_per_cm2": {"Ag": 3.63, "V": 3.63}, "method": "Learned potentials made this structure. NEP89 quenched the two films, and PET-MAD relaxed them, and then, with every mass set to 25 u, melted the middle of the stack at 5000 K, held it at 3200 K for 4.5 ps, cooled it to 1400 K in 9 ps and then to 100 K, and relaxed it. r²SCAN at 500 eV (PAW, Γ point, dipole correction) then relaxed it for up to 12 steps, towards 0.12 eV/Å. Atoms tagged 0 stayed where the potentials put them, and those tagged 2 moved as one body. The undoped stacks' and crystalline oxides' values were calculated beforehand in the DFT code, with the same PAW files. A threshold shift is the vacuum step of a blank, which is the same stack with a layer of HfO₂, less this stack's.", "check_against_measurements": "This method missed its check: for six elements, differences between mean shifts were 0.32 V off, where 0.25 was allowed and predicting no change gives 0.44. That supports a large change's direction, and not its size. The other quantities are unchecked. No measured shift was compared for Ag. No measured shift was compared for V.", "limits": "There is no silicon channel, gate metal or fixed charge, and the layer was put at the interface by hand. The potentials have no explicit long-range electrostatics. PET-MAD's energies favour large dipoles more than r²SCAN's do, so it probably exaggerates differences between layers. The slab's free faces can set its gap. The melt's height is fixed by an assumed volume for each oxide, which the added thickness mostly repeats.", "note": "This is one small glass. Its step scatters from glass to glass by 0.6 to 1.2 V, depending on the layer, so only the mean of many is a prediction. A state's shares are as the DFT code divides it among the atoms, and another division would give other shares.", "zero_of_the_shifts": "The blank only adds HfO₂ to HfO₂, which should shift nothing, yet its vacuum step lies 0.26 ± 0.05 V from that of the stack with no layer, for an unknown cause. So the zero of these shifts is unsure by about that much, and those from the blank were mostly more negative than the measured ones.", "threshold_shift_of_all_cells_V": {"mean": -0.588, "standard_error": 0.077, "cells": 123, "mean_from_the_stack_with_no_layer": -0.32}, "r2SCAN": {"vacuum_step_hafnia_less_silica_eV": -0.508, "slab_gap_eV": 2.446, "highest_filled_state_shares": {"O": 0.41, "Si": 0.0, "Hf": 0.02, "V": 0.02, "Ag": 0.55}, "lowest_empty_state_shares": {"O": 0.26, "Si": 0.0, "Hf": 0.03, "V": 0.66, "Ag": 0.05}, "threshold_shift_V": -0.875, "largest_force_left_eV_per_angstrom": 0.113, "dopants": {"Ag": {"effective_coordination_number": 4.02, "oxygen_bond_angstrom": 2.397, "share_of_its_oxygens_on_Si": 0.18, "share_of_its_oxygens_on_Hf": 0.65}, "V": {"effective_coordination_number": 3.9, "oxygen_bond_angstrom": 1.727, "share_of_its_oxygens_on_Si": 0.06, "share_of_its_oxygens_on_Hf": 0.69}}, "Si_O_Si_bridges": 46, "oxygens_on_one_Si": 4, "O_O_bonds": 0}, "structure_from_the_learned_potentials": {"cell_angstrom": [10.5, 10.5, 29.0], "elements": "O O O O O O O O Si O Si O O O Si O Si O O Si O Si O O Si Si Si O O O Si O O O Si O Si O O O Si O O O O O O O O Si Si Si Si O Si O O O O Si O O Si O Si O Si O O O Si Si Hf O O Hf Hf O O O O Hf O O O O O Hf O Hf O O O O Hf O O Hf O Hf O Hf O O O O O O Hf O O O O Hf Hf Hf O Hf O O Hf O O O Hf O Hf O O O Hf Hf O O Hf O Hf O O O Hf O Hf O O O O O O O O O O V O O V V Ag Ag V Ag O Ag", "tags": "00101010110110110010100000011110010101010110100010100010111100111010101121212222121221211112112121121212221122221211212211212212212211211112121111111111111111111111", "positions_angstrom": [[5.346, 7.885, 5.395], [6.791, 5.822, 5.796], [8.238, 9.326, 9.624], [0.037, 2.566, 6.611], [8.043, 7.348, 11.465], [3.437, 4.273, 8.03], [8.819, 5.005, 12.109], [1.665, 0.792, 5.643], [3.084, 9.435, 10.463], [7.739, 1.332, 10.332], [1.586, 2.216, 6.405], [7.367, 5.144, 9.935], [6.993, 4.784, 15.301], [2.336, 8.826, 7.141], [8.368, 0.37, 9.19], [1.742, 3.276, 9.878], [7.77, 0.373, 6.243], [4.191, 5.452, 5.771], [6.277, 5.653, 12.469], [1.474, 7.513, 7.618], [5.645, 1.795, 11.867], [8.383, 5.905, 6.065], [7.542, 0.557, 7.839], [5.347, 9.317, 7.591], [9.937, 8.491, 5.855], [5.214, 8.133, 8.706], [2.143, 9.734, 5.78], [0.622, 3.87, 12.039], [2.359, 8.383, 11.478], [3.854, 8.506, 9.446], [0.494, 0.07, 10.241], [5.153, 6.782, 7.79], [8.458, 3.424, 7.93], [2.946, 2.413, 12.04], [2.932, 2.97, 8.845], [3.941, 0.03, 11.292], [5.375, 6.476, 6.193], [6.795, 9.812, 11.715], [8.534, 5.994, 7.69], [0.468, 6.467, 11.508], [9.028, 3.075, 6.432], [7.977, 1.338, 12.949], [9.895, 4.802, 9.722], [8.937, 9.77, 5.944], [0.042, 9.1, 10.813], [9.098, 7.178, 5.318], [3.725, 9.862, 5.339], [1.899, 6.135, 6.838], [9.976, 0.61, 9.104], [8.52, 4.809, 8.8], [7.358, 8.613, 10.76], [2.922, 4.879, 6.599], [5.168, 9.394, 5.963], [10.449, 7.977, 7.309], [7.992, 1.257, 14.567], [0.84, 8.941, 5.076], [6.197, 7.898, 9.914], [1.98, 10.315, 9.652], [0.651, 1.265, 11.355], [1.457, 2.681, 11.356], [6.382, 10.398, 5.53], [2.355, 1.893, 7.791], [1.014, 7.766, 10.749], [4.122, 2.262, 9.72], [7.028, 0.935, 11.732], [8.192, 1.866, 5.735], [4.178, 1.655, 11.227], [2.261, 3.598, 5.807], [1.433, 7.32, 9.235], [8.988, 4.465, 5.58], [10.219, 5.031, 11.315], [7.519, 5.769, 11.475], [3.9, 2.366, 23.499], [7.987, 10.272, 15.105], [2.611, 4.119, 23.869], [8.171, 3.627, 16.225], [1.235, 4.117, 22.399], [0.113, 9.368, 22.103], [7.892, 5.861, 21.909], [7.887, 9.362, 21.908], [2.552, 2.499, 18.82], [3.897, 9.366, 23.5], [4.244, 2.576, 16.756], [5.366, 5.866, 22.101], [5.051, 7.616, 23.92], [9.24, 10.492, 19.384], [2.639, 9.366, 21.917], [8.921, 7.126, 17.387], [2.511, 7.726, 16.279], [3.879, 6.258, 16.735], [5.512, 7.25, 16.472], [7.857, 7.614, 23.861], [3.92, 4.544, 19.892], [6.677, 4.268, 20.289], [1.234, 7.618, 22.401], [10.498, 5.816, 18.712], [2.606, 0.616, 23.871], [6.742, 8.873, 15.865], [10.496, 8.505, 17.474], [3.903, 5.866, 23.497], [6.704, 0.519, 20.247], [6.486, 4.117, 22.394], [0.185, 2.978, 17.675], [10.298, 7.618, 23.924], [5.053, 4.116, 23.922], [2.609, 7.619, 23.872], [5.033, 4.783, 17.731], [2.211, 5.151, 17.658], [9.146, 9.366, 23.492], [2.643, 5.87, 21.916], [0.115, 2.368, 22.103], [5.362, 9.368, 22.104], [1.251, 4.182, 20.345], [9.147, 2.367, 23.493], [0.334, 9.276, 19.508], [7.664, 9.246, 19.723], [5.049, 0.617, 23.924], [0.584, 2.468, 19.631], [7.856, 0.618, 23.857], [10.296, 0.617, 23.921], [6.013, 6.217, 14.405], [5.92, 8.223, 14.121], [7.858, 4.119, 23.87], [6.401, 7.595, 20.258], [6.479, 0.618, 22.392], [7.889, 2.375, 21.909], [5.574, 5.863, 19.416], [0.118, 5.869, 22.108], [10.3, 4.115, 23.923], [1.091, 0.614, 20.284], [1.232, 0.617, 22.399], [9.147, 5.865, 23.495], [2.057, 9.731, 18.283], [3.837, 6.864, 18.873], [6.481, 7.618, 22.391], [7.574, 2.652, 17.803], [2.183, 5.911, 19.653], [9.153, 2.265, 15.1], [9.218, 3.467, 19.884], [2.641, 2.364, 21.917], [8.968, 5.512, 19.99], [5.363, 2.368, 22.103], [7.329, 2.406, 19.7], [7.565, 8.689, 17.79], [6.666, 2.069, 15.179], [7.693, 5.874, 18.515], [1.283, 3.997, 15.503], [4.047, 1.236, 14.445], [1.462, 10.179, 15.575], [9.204, 7.826, 19.779], [5.388, 10.44, 16.474], [9.583, 5.163, 16.45], [4.187, 5.563, 14.848], [0.672, 4.462, 16.966], [5.192, 2.269, 19.237], [8.088, 7.355, 15.639], [1.574, 9.064, 16.78], [4.056, 3.278, 18.591], [3.624, 0.259, 20.011], [1.036, 1.748, 15.218], [5.048, 1.451, 15.773], [3.394, 3.556, 14.29], [1.364, 7.64, 20.294], [4.291, 9.589, 13.673]]}, "structure_after_r2SCAN": {"cell_angstrom": [10.5, 10.5, 29.0], "elements": "O O O O O O O O Si O Si O O O Si O Si O O Si O Si O O Si Si Si O O O Si O O O Si O Si O O O Si O O O O O O O O Si Si Si Si O Si O O O O Si O O Si O Si O Si O O O Si Si Hf O O Hf Hf O O O O Hf O O O O O Hf O Hf O O O O Hf O O Hf O Hf O Hf O O O O O O Hf O O O O Hf Hf Hf O Hf O O Hf O O O Hf O Hf O O O Hf Hf O O Hf O Hf O O O Hf O Hf O O O O O O O O O O V O O V V Ag Ag V Ag O Ag", "tags": "00101010110110110010100000011110010101010110100010100010111100111010101121212222121221211112112121121212221122221211212211212212212211211112121111111111111111111111", "positions_angstrom": [[5.346, 7.885, 5.395], [6.791, 5.822, 5.796], [8.221, 9.289, 9.623], [0.037, 2.566, 6.611], [8.018, 7.293, 11.458], [3.437, 4.273, 8.03], [8.828, 4.967, 12.09], [1.665, 0.792, 5.643], [3.08, 9.419, 10.435], [7.736, 1.286, 10.34], [1.586, 2.216, 6.405], [7.363, 5.113, 9.917], [7.055, 4.496, 15.228], [2.336, 8.826, 7.141], [8.361, 0.333, 9.193], [1.742, 3.258, 9.876], [7.77, 0.373, 6.243], [4.191, 5.452, 5.771], [6.266, 5.51, 12.423], [1.474, 7.513, 7.618], [5.649, 1.765, 11.858], [8.383, 5.905, 6.065], [7.542, 0.557, 7.839], [5.347, 9.317, 7.591], [9.937, 8.491, 5.855], [5.214, 8.133, 8.706], [2.143, 9.734, 5.78], [0.638, 3.853, 12.029], [2.363, 8.371, 11.456], [3.835, 8.488, 9.412], [0.485, 0.05, 10.237], [5.153, 6.782, 7.79], [8.458, 3.424, 7.93], [2.938, 2.342, 12.017], [2.932, 2.97, 8.845], [3.975, 0.002, 11.225], [5.375, 6.476, 6.193], [6.769, 9.766, 11.713], [8.534, 5.994, 7.69], [0.473, 6.448, 11.5], [9.028, 3.075, 6.432], [7.992, 1.215, 12.956], [9.901, 4.8, 9.71], [8.937, 9.77, 5.944], [0.04, 9.082, 10.812], [9.098, 7.178, 5.318], [3.725, 9.862, 5.339], [1.899, 6.135, 6.838], [9.966, 0.569, 9.088], [8.52, 4.809, 8.8], [7.347, 8.57, 10.768], [2.922, 4.879, 6.599], [5.168, 9.394, 5.963], [10.449, 7.977, 7.309], [8.037, 1.02, 14.57], [0.84, 8.941, 5.076], [6.177, 7.882, 9.917], [1.968, 10.301, 9.64], [0.626, 1.253, 11.337], [1.456, 2.654, 11.349], [6.382, 10.398, 5.53], [2.355, 1.893, 7.791], [1.013, 7.75, 10.747], [4.13, 2.262, 9.708], [7.022, 0.888, 11.738], [8.192, 1.866, 5.735], [4.186, 1.627, 11.205], [2.261, 3.598, 5.807], [1.43, 7.31, 9.228], [8.988, 4.465, 5.58], [10.23, 5.011, 11.308], [7.516, 5.708, 11.464], [3.989, 1.997, 23.493], [8.068, 10.012, 15.044], [2.7, 3.75, 23.863], [8.208, 3.376, 16.233], [1.323, 3.749, 22.393], [0.201, 8.999, 22.097], [7.981, 5.492, 21.903], [7.976, 8.994, 21.902], [2.648, 2.151, 18.812], [3.986, 8.997, 23.494], [4.282, 2.232, 16.734], [5.454, 5.498, 22.096], [5.14, 7.247, 23.914], [9.324, 10.11, 19.354], [2.727, 8.997, 21.911], [8.992, 6.8, 17.388], [2.575, 7.402, 16.275], [3.958, 5.951, 16.742], [5.586, 6.945, 16.414], [7.945, 7.246, 23.855], [4.021, 4.184, 19.89], [6.775, 3.906, 20.281], [1.323, 7.25, 22.395], [10.572, 5.445, 18.694], [2.695, 0.247, 23.865], [6.87, 8.585, 15.838], [10.577, 8.153, 17.458], [3.991, 5.497, 23.491], [6.784, 0.157, 20.234], [6.574, 3.749, 22.388], [0.287, 2.663, 17.686], [10.386, 7.25, 23.918], [5.142, 3.748, 23.916], [2.697, 7.25, 23.867], [5.115, 4.446, 17.71], [2.298, 4.815, 17.644], [9.234, 8.997, 23.486], [2.731, 5.501, 21.91], [0.204, 1.999, 22.097], [5.45, 8.999, 22.098], [1.344, 3.836, 20.342], [9.236, 1.998, 23.487], [0.422, 8.916, 19.507], [7.748, 8.893, 19.717], [5.137, 0.248, 23.918], [0.702, 2.124, 19.627], [7.944, 0.25, 23.851], [10.384, 0.248, 23.915], [6.038, 5.946, 14.406], [6.069, 7.951, 14.08], [7.947, 3.75, 23.864], [6.499, 7.219, 20.253], [6.567, 0.249, 22.386], [7.978, 2.006, 21.903], [5.677, 5.502, 19.414], [0.206, 5.5, 22.102], [10.388, 3.747, 23.917], [1.169, 0.253, 20.279], [1.321, 0.249, 22.393], [9.236, 5.496, 23.489], [2.129, 9.387, 18.276], [3.942, 6.515, 18.879], [6.57, 7.249, 22.385], [7.668, 2.356, 17.805], [2.28, 5.554, 19.646], [9.201, 2.012, 15.127], [9.318, 3.098, 19.891], [2.729, 1.995, 21.911], [9.057, 5.147, 19.983], [5.451, 1.999, 22.098], [7.422, 2.053, 19.691], [7.627, 8.357, 17.779], [6.694, 1.779, 15.199], [7.778, 5.501, 18.497], [1.336, 3.684, 15.504], [4.105, 0.91, 14.401], [1.508, 9.869, 15.583], [9.279, 7.456, 19.76], [5.464, 10.115, 16.439], [9.648, 4.855, 16.441], [4.228, 5.26, 14.855], [0.739, 4.154, 16.968], [5.295, 1.935, 19.201], [8.193, 7.061, 15.622], [1.64, 8.737, 16.771], [4.149, 2.941, 18.575], [3.724, -0.154, 20.021], [1.06, 1.428, 15.228], [5.085, 1.117, 15.747], [3.411, 3.238, 14.389], [1.444, 7.269, 20.282], [4.531, 9.351, 13.536]]}, "run_times": ["melt and quench of 2 cells with the learned potential PET-MAD, 64 runs (164 atoms): 2,254 to 5,257 s each on 4 vCPUs (AMD EPYC, Intel Xeon).", "r²SCAN relaxation, 126 runs (164 atoms): 85 to 1,202 s each on 16 vCPUs (AMD EPYC, Intel Xeon).", "HSE06 single point, 4 runs (164 atoms): 884 to 1,703 s each on 16 vCPUs (Intel Xeon)."]}